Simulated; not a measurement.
{"formula": "BiCrSnO6", "space_group": "P4_2nm", "property": "band gap and magnetic moments under pressure", "method": {"name": "r²SCAN+U (U = 1 eV on Cr), from cells of slightly less and more volume with the shape and atoms relaxed, at 0 K", "program": "dft", "known_error": "In our tests of r²SCAN on nine mostly stiff crystals without moments, the gap's dE/d ln V was on average 1.0 eV from the measured one and its dE/dP 7 meV per GPa, though a soft crystal's error per GPa can be many times that, and those tests say nothing of a magnet's slopes."}, "notes": ["The slopes leave out spin–orbit coupling, which can change them.", "The remaining notes are on the crystal's structure and ground state.", "In our tests on oxides, the gap in r²SCAN with a U missed measured ones by 0.5 eV on average, and was about as often too wide as too narrow.", "r²SCAN+U can choose the wrong magnetic order, or give one to a crystal that really has none."], "caution": "The crystal's structure or ground state is in some doubt; see the notes after the results.", "values": {"gap_slope_with_pressure_meV_per_GPa": 18.9, "gap_slope_with_log_volume_eV": -3.57, "least_direct_gap_slope_with_log_volume_eV": -3.57, "log_moment_slope_with_log_volume": 0.19, "hydrostatic_bulk_modulus_GPa": 188}, "structure": {"cell": {"a": 4.735, "c": 9.557}, "sites": [["Bi", "2a", 0, 0, 0], ["Cr", "2a", 0, 0, 0.3334], ["Sn", "2a", 0, 0, 0.6674], ["O", "4c", 0.1861, 0.1861, 0.4964], ["O", "4c", 0.1921, 0.1921, 0.1744], ["O", "4c", 0.2016, 0.2016, 0.8306]], "relaxed_in": "r²SCAN+U (U = 1 eV on Cr)", "starting_structure": "a calculated one from the Alexandria database"}, "ground_state": {"method": "r²SCAN+U", "program": "dft", "energy_above_hull_meV_per_atom": 82, "band_gap_eV": 0.67, "band_gap_with_spin_orbit_eV": 0.71, "magnetic_order": "antiferromagnetic"}, "notes_on_the_results": {"notes": ["With 2% less and more volume (steps of 0.02 in ln V), and the shape and atoms relaxed, in the same magnetic order, the pressure changes by +3.96 and −3.57 GPa, which is a bulk modulus of 188 GPa. Each 1% of volume changes a by 0.41% and c by 0.19%.", "The r²SCAN+U gap changes by +73 meV when squeezed and by −70 meV when stretched, so dE/d ln V is −3.57 eV and dE/dP is 18.9 meV per GPa.", "The gap stays direct, so the least direct gap has nearly the same slope.", "The integral of the spin density's size, which is 0.35 μB per atom, changes by −0.37% when squeezed and by +0.39% when stretched, so d ln m/d ln V is 0.19.", "The remaining notes are on the crystal's structure and ground state.", "The ground state's band edges weren't searched for again with spin–orbit coupling, so its gap with that may be too wide."]}, "run_times": {"this_property": ["r²SCAN+U relaxation in a fixed cell, 5 runs (36 atoms, 100 k-points, spin-polarised): from 42 s (1 step) to 72 s (4 steps) on 16 vCPUs (AMD EPYC), summing to 4.7 min.", "r²SCAN+U single point with band energies, 3 runs (36 atoms, 100 k-points, bands at 31 k-points, spin-polarised): 53 to 61 s each on 16 vCPUs (AMD EPYC), summing to 2.9 min.", "Together these used 2.0 vCPU-hours."]}}